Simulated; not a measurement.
{"formula": "BaV2SiO8", "space_group": "P-3", "property": "lattice thermal conductivity", "of": {"temperature_K": 300}, "method": {"name": "the phonons' Boltzmann equation with three-phonon, four-phonon and isotope scattering, and wave-like tunnelling between branches, on forces from r²SCAN", "program": "The DFT code, phono3py 4.13 and FourPhonon 1.3, with our own scripts for the force constants", "known_error": "In our test of r²SCAN near 300 K on 44 crystals that are bonded in three dimensions, it lay typically 13% above single crystals' measured values and 50% above polycrystals', and one in ten was off by a factor of 2."}, "notes": ["The crystal is taken as perfectly ordered, and any mixing of its elements on one kind of site, as in a solid solution, would usually lower the conductivity, and greatly if their masses differ widely.", "The conductivity is a mean over directions, for the perfect lattice as it is at 0 K, whether or not that survives to this temperature.", "The force constants were fitted to the forces in 118 randomly displaced supercells, with Born charges found by perturbation theory with r²SCAN.", "The strongest bonds set the cubic forces' share, which says little of a loosely held atom.", "The carriers' medians are weighted by the heat that each mode carries, and that of the free path needn't be the product of the other two. These medians follow whichever modes still carry the heat, so more scattering can raise them.", "Branches are counted from the lowest at each wavevector.", "The phonons' mesh has 847 wavevectors, and a listed mode's share of the heat is that of all its equivalent wavevectors together. The modes nearest Γ also stand for the longer waves that the mesh misses, so their shares, and those of the lowest frequencies, depend on the mesh.", "Tunnelling between branches is in the conductivity, and is left out of the shares of the heat and of the medians.", "An element's sites are numbered in the order in which the structure lists them.", "Wavevectors q are in the reciprocal axes of the conventional cell.", "The remaining notes are on the crystal's structure and ground state.", "In our tests on thirteen oxides of pentavalent V, the gap in r²SCAN was from 13% narrower than the measured one to 30% wider, and more often wider."], "structure": {"cell": {"a": 5.181, "c": 7.133}, "sites": [["Ba", "1a", 0, 0, 0], ["V", "2d", "1/3", "2/3", 0.285], ["Si", "1b", 0, 0, 0.5], ["O", "2d", "1/3", "2/3", 0.0532], ["O", "6g", 0.0841, 0.3065, 0.3522]], "relaxed_in": "r²SCAN", "starting_structure": "a calculated one from the Alexandria database"}, "values": {"conductivity_W_per_m_K": 3.0, "conductivity_by_axis_W_per_m_K": {"a": 3.4, "b": 3.4, "c": 2.0}, "isotopically_pure_conductivity_W_per_m_K": 3.0, "conductivity_in_100_nm_grains_W_per_m_K": 2.6, "conductivity_by_axis_within_one_100_nm_grain_W_per_m_K": {"a": 3.0, "b": 3.0, "c": 1.6}, "frequency_below_which_heat_is_carried_in_100_nm_grains_cm-1": {"50%": 139, "90%": 426}, "percent_of_heat_by_the_lowest_three_branches_in_100_nm_grains": 35, "lattice_thermal_diffusivity_mm2_per_s": 1.4, "isochoric_heat_capacity_MJ_per_m3_K": 2.1, "heat_carriers": {"median_free_path_nm": 3.1, "median_speed_km_per_s": 2.6, "median_lifetime_ps": 1.2, "percent_of_heat_capacity_that_carries_half_the_heat": 6.5}, "frequency_below_which_heat_is_carried_cm-1": {"50%": 114, "90%": 408}, "percent_of_heat_by_frequency_cm-1": {"0 to 50": 32, "50 to 100": 14, "100 to 150": 14, "150 to 200": 6, "200 to 250": 5, "250 to 300": 7, "300 to 350": 5, "350 to 400": 6, "400 to 450": 5, "450 to 500": 2, "over 500": 4}, "percent_of_heat_by_branch": {"1": 15, "2": 13, "3": 17, "4": 3, "5": 6, "6": 4, "7 to 36": 43}, "modes_that_carry_the_most_heat": [{"branch": 3, "at": "q = (1/11, 0, 0)", "equivalent_wavevectors": 6, "frequency_cm-1": 32, "speed_km_per_s": 4.6, "lifetime_ps": 16, "percent_of_heat": 4.2}, {"branch": 1, "at": "q = (1/11, 0, 0)", "equivalent_wavevectors": 6, "frequency_cm-1": 22, "speed_km_per_s": 3.2, "lifetime_ps": 33, "percent_of_heat": 4.1}, {"branch": 2, "at": "q = (1/11, 0, 0)", "equivalent_wavevectors": 6, "frequency_cm-1": 24, "speed_km_per_s": 3.5, "lifetime_ps": 20, "percent_of_heat": 2.9}, {"branch": 3, "at": "q = (0, 0, 1/7)", "equivalent_wavevectors": 2, "frequency_cm-1": 33, "speed_km_per_s": 4.9, "lifetime_ps": 22, "percent_of_heat": 2.4}, {"branch": 1, "at": "q = (0, 1/11, 1/7)", "equivalent_wavevectors": 6, "frequency_cm-1": 27, "speed_km_per_s": 2.7, "lifetime_ps": 24, "percent_of_heat": 1.9}, {"branch": 2, "at": "q = (0, 1/11, 1/7)", "equivalent_wavevectors": 6, "frequency_cm-1": 33, "speed_km_per_s": 3.1, "lifetime_ps": 17, "percent_of_heat": 1.7}, {"branch": 1, "at": "q = (1/11, 0, 1/7)", "equivalent_wavevectors": 6, "frequency_cm-1": 26, "speed_km_per_s": 2.6, "lifetime_ps": 23, "percent_of_heat": 1.7}, {"branch": 2, "at": "q = (1/11, 0, 1/7)", "equivalent_wavevectors": 6, "frequency_cm-1": 31, "speed_km_per_s": 3.1, "lifetime_ps": 16, "percent_of_heat": 1.6}], "heat_capacity_weighted_anharmonic_linewidth_percent_of_frequency": 2.9, "cubic_forces_at_classical_thermal_displacements_percent_of_harmonic": 13, "four_phonon_percent_of_heat_carrying_phonons_scattering": 13, "tunnelling_percent_of_conductivity": 13}, "ground_state": {"method": "r²SCAN", "program": "dft", "energy_above_hull_meV_per_atom": 36, "magnetic_order": "none"}, "notes_on_the_results": {"notes": ["The conductivity would be 15% higher without four-phonon scattering, and 1% lower in the relaxation-time approximation.", "Our own correction for the longest sound waves, which phono3py's mesh samples poorly, gives 9% of the conductivity.", "The grains' walls are taken to scatter every phonon. The conductivity in grains includes 0.38 W/(m K) of tunnelling, which was calculated again with the walls' scattering added to the modes' widths. The values by axis within one grain include tunnelling.", "Tunnelling isn't calculated again for the mean values without four-phonon scattering and with one isotope of each element, but is held at 0.38 W/(m K).", "By the fitted force constants, the lowest optical mode at Γ is 84 cm⁻¹, moving the atoms mostly perpendicular to c, with 65% of its kinetic energy on Ba, 19% on O (11% on O2) and 12% on V; and the lowest mode of the waves that double the cell, at L, is 48 cm⁻¹, moving the atoms mostly perpendicular to c, with 72% of its kinetic energy on Ba and 21% on O (20% on O2). A mode can be low because its atoms are heavy, so these shares needn't show which atom is held most loosely.", "A separate calculation of its harmonic spectrum, by frozen waves, found no imaginary mode at its own wavevectors."]}, "run_times": {"this_property": ["Drawing of randomly displaced supercells: 2 s on 4 vCPUs (AMD EPYC).", "r²SCAN single point, 74 runs: from 11 s (36 atoms, 6 k-points) to 23 s (36 atoms, 12 k-points) on 4 vCPUs, summing to 21 min.", "r²SCAN single point, 48 runs (60 atoms): from 7 s (6 k-points) to 13 s (8 k-points) on 16 vCPUs (AMD EPYC), summing to 7.5 min.", "r²SCAN DFPT permittivity and Born charges with their ground state (12 atoms, 72 k-points, further k-points of its own for the field's response): 9 s on 16 vCPUs (AMD EPYC).", "phono3py and FourPhonon, phonon Boltzmann transport with three-phonon scattering and randomly sampled four-phonon processes, after a fit of force constants to given forces (12 atoms, 847 three-phonon q-points): 6.7 min on 16 vCPUs (AMD EPYC).", "Together these used 5.2 vCPU-hours."]}}